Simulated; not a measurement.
{"formula": "Ca2Al2SiO7", "space_group": "P-42_1m", "property": "large polarons", "method": {"name": "r²SCAN, by Fröhlich's model and Feynman's solution of it, from the band masses, the Born charges and the vibrations at Γ", "program": "dft", "known_error": "In our tests on six simple semiconductors and halides, the electrons' coupling lay within 20% of the value that follows from measurements in five (listed by Devreese, arXiv:cond-mat/0004497) and was half of it in CuCl (whose measured phonon we took from memory), and holes, edges of d or f bands and compounds of Pb, Bi or Po weren't tested."}, "notes": ["Masses are in electron masses, at the polar phonons' energy from each band edge, and α is the Fröhlich coupling. The model leaves out short-range forces, which can trap a carrier whatever its α.", "Here k is in the reciprocal vectors of the cell that is given.", "The remaining notes are on the crystal's structure and ground state.", "A real form can lie above another if it is made at high pressure or temperature. DFT can also misrank two forms, as r²SCAN puts rutile above anatase, and hcp Co above bcc.", "The gap in r²SCAN is typically 20 to 30% too narrow, by our tests."], "values": {"electron_frohlich_coupling": 2.43, "electron_polaron_binding_meV": 163, "electron_polaron_mass_m_e": 0.76, "hole_frohlich_coupling": 7.66, "hole_polaron_binding_meV": null, "hole_polaron_mass_m_e": null, "mean_longitudinal_polar_phonon_meV": 65}, "structure": {"cell": {"a": 7.605, "c": 5.121}, "sites": [["Ca", "4e", 0.1555, 0.6555, 0.4847], ["Al", "4e", 0.3556, 0.8556, 0.0262], ["Si", "2a", 0, 0, 0], ["O", "2c", 0, 0.5, 0.822], ["O", "4e", 0.3549, 0.8549, 0.6915], ["O", "8f", 0.0932, 0.151, 0.8213]], "relaxed_in": "r²SCAN", "starting_structure": "a calculated one from the Alexandria database"}, "ground_state": {"method": "r²SCAN", "program": "dft", "energy_above_hull_meV_per_atom": 23, "magnetic_order": "none"}, "notes_on_the_results": {"notes": ["ε∞ is 2.85 and ε₀ is 8.79, and 1/ε∞ − 1/ε₀, as a mean over directions, is 0.235. The longitudinal polar modes that screen most lie between 30 and 126 meV. One mean stands for them only roughly.", "Electrons, at Γ: the conductivity mass is 0.47, and α uses ⟨√m⟩² = 0.47. Summed over the polar modes, α is 2.43, and with a mean phonon of 65 meV the length √(ħ/2mω) is 11.1 Å. The polaron is bound by 163 meV, and its mass is 0.76.", "Holes, at Z: the conductivity mass is 4.2, and α uses ⟨√m⟩² = 4.6. Summed over the polar modes, α is 7.66, and with a mean phonon of 65 meV the length √(ħ/2mω) is 3.6 Å. The polaron is bound by 594 meV, and its mass is 200. With the band's anisotropy, the coupling is taken to add to the polaron's mass as α = 8.56 would in a round band. By direction and band, the masses run from about 2.2 to 6.9 or more, so one mass stands for them only roughly. The polaron's binding and mass count as no value, since so strongly coupled a carrier may well trap itself and hop, which a large polaron's model doesn't describe. Another valley at a point near k = (0.44, 0.44, 0), 0.14 eV further from the gap, is left out.", "The remaining notes are on the crystal's structure and ground state.", "The crystal lies 23 meV per atom above another structure of this formula, one from the Materials Project in space group P2_1."]}, "run_times": {"this_property": ["r²SCAN DFPT Γ-point phonons, permittivity and Born charges with their ground state (24 atoms, 45 k-points, further k-points of its own for the field's response): 85 s on 16 vCPUs (Intel Xeon).", "r²SCAN single point with band energies, 2 runs (24 atoms, 45 k-points, bands at 49 k-points): 20 to 24 s each on 16 vCPUs (Intel Xeon).", "r²SCAN single point with band energies, 3 runs (24 atoms, 45 k-points): from 18 s (bands at 3 k-points) to 22 s (bands at 7 k-points) on 4 vCPUs (Intel Xeon), summing to 61 s.", "Together these used 38 vCPU-minutes."]}}